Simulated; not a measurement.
{"material": "amorphous SiO₂/largely crystalline HfO₂ with an oxide layer of 75% Lu and 25% W", "family": "dipole layers between amorphous silica and largely crystalline hafnia", "design": {"dopant": "W", "codopant": "Lu", "share": 75}, "added_cations_1e14_per_cm2": {"Lu": 5.44, "W": 1.81}, "method": "Learned potentials made this structure. NEP89 quenched the two films, and PET-MAD relaxed them, and then, with every mass set to 25 u, melted the middle of the stack at 5000 K, held it at 3200 K for 4.5 ps, cooled it to 1400 K in 9 ps and then to 100 K, and relaxed it. r²SCAN at 500 eV (PAW, Γ point, dipole correction) then relaxed it for up to 12 steps, towards 0.12 eV/Å. Atoms tagged 0 stayed where the potentials put them, and those tagged 2 moved as one body. The undoped stacks' and crystalline oxides' values were calculated beforehand in the DFT code, with the same PAW files. A threshold shift is the vacuum step of a blank, which is the same stack with a layer of HfO₂, less this stack's.", "check_against_measurements": "This method missed its check: for six elements, differences between mean shifts were 0.32 V off, where 0.25 was allowed and predicting no change gives 0.44. That supports a large change's direction, and not its size. The other quantities are unchecked. No measured shift was compared for Lu. No measured shift was compared for W.", "limits": "There is no silicon channel, gate metal or fixed charge, and the layer was put at the interface by hand. The potentials have no explicit long-range electrostatics. PET-MAD's energies favour large dipoles more than r²SCAN's do, so it probably exaggerates differences between layers. The slab's free faces can set its gap. The melt's height is fixed by an assumed volume for each oxide, which the added thickness mostly repeats.", "note": "This is one small glass. Its step scatters from glass to glass by 0.6 to 1.2 V, depending on the layer, so only the mean of many is a prediction. A state's shares are as the DFT code divides it among the atoms, and another division would give other shares.", "zero_of_the_shifts": "The blank only adds HfO₂ to HfO₂, which should shift nothing, yet its vacuum step lies 0.26 ± 0.05 V from that of the stack with no layer, for an unknown cause. So the zero of these shifts is unsure by about that much, and those from the blank were mostly more negative than the measured ones. This layer's mean shift is negative from the blank and positive from the stack with no layer, so the calculation doesn't show which way it moves a threshold.", "threshold_shift_of_all_cells_V": {"mean": -0.104, "standard_error": 0.07, "cells": 127, "mean_from_the_stack_with_no_layer": 0.164}, "r2SCAN": {"vacuum_step_hafnia_less_silica_eV": -2.014, "slab_gap_eV": 3.205, "highest_filled_state_shares": {"O": 0.91, "Si": 0.03, "Hf": 0.0, "Lu": 0.06, "W": 0.0}, "lowest_empty_state_shares": {"O": 0.38, "Si": 0.0, "Hf": 0.09, "Lu": 0.0, "W": 0.54}, "threshold_shift_V": 1.048, "largest_force_left_eV_per_angstrom": 0.076, "dopants": {"Lu": {"effective_coordination_number": 5.24, "oxygen_bond_angstrom": 2.206, "share_of_its_oxygens_on_Si": 0.56, "share_of_its_oxygens_on_Hf": 0.52}, "W": {"effective_coordination_number": 4.77, "oxygen_bond_angstrom": 1.869, "share_of_its_oxygens_on_Si": 0.25, "share_of_its_oxygens_on_Hf": 0.58}}, "Si_O_Si_bridges": 39, "oxygens_on_one_Si": 19, "O_O_bonds": 0}, "HSE06_on_that_structure": {"vacuum_step_hafnia_less_silica_eV": -2.155, "slab_gap_eV": 4.36}, "structure_from_the_learned_potentials": {"cell_angstrom": [10.5, 10.5, 29.0], "elements": "O Si Si Si O O O Si O O O O O O O Si O O Si Si O O Si O O Si O O Si O Si O Si O Si O O O Si O O O O O Si Si O O O Si O O O O Si O O Si O O O O O Si O Si O Si Si Si O O O O Hf O O O Hf Hf O Hf O Hf Hf O O Hf O O O O Hf O O O O Hf Hf O O O Hf O O Hf O O O O Hf O Hf Hf O O Hf Hf Hf O O O O O O O O O Hf O O Hf Hf Hf Hf O O O O Hf O O O O O Lu O O O Lu O O O O O O W O Lu O W Lu Lu O Lu O O", "tags": "00010101100101010011101101110001011110000001000010010101011110101100010112121211111222221212111212222222112122211212121121221211112122121122211111111111111111111111111", "positions_angstrom": [[7.743, 0.365, 5.525], [9.655, 6.299, 8.144], [7.18, 1.645, 6.4], [4.592, 5.739, 11.294], [1.966, 5.513, 5.727], [2.389, 3.431, 9.59], [10.245, 7.582, 7.359], [2.094, 9.05, 10.229], [1.124, 1.631, 11.1], [6.762, 8.245, 5.33], [7.498, 1.3, 7.978], [9.214, 0.722, 10.874], [8.402, 5.485, 7.493], [4.682, 0.926, 15.205], [0.429, 5.288, 8.065], [0.183, 0.362, 11.442], [3.124, 0.401, 6.751], [3.268, 7.054, 7.489], [1.715, 6.527, 11.684], [4.369, 3.114, 12.906], [4.529, 6.14, 9.695], [9.973, 4.476, 5.773], [3.676, 0.038, 12.547], [0.928, 7.299, 12.829], [5.882, 6.712, 7.318], [7.12, 6.107, 15.066], [5.294, 10.177, 12.744], [7.038, 10.19, 10.128], [1.796, 0.036, 7.621], [5.55, 1.588, 6.2], [4.544, 6.226, 8.076], [0.613, 9.532, 10.665], [3.195, 3.532, 8.168], [9.39, 6.134, 9.751], [9.931, 4.775, 10.598], [8.845, 4.369, 11.709], [3.635, 1.693, 12.504], [1.057, 1.199, 8.516], [6.973, 10.341, 8.527], [4.412, 6.795, 5.191], [4.245, 4.676, 7.694], [9.366, 8.758, 5.339], [4.045, 2.17, 8.276], [3.603, 3.901, 14.129], [7.913, 9.271, 5.92], [8.308, 4.665, 6.096], [7.144, 5.593, 5.292], [2.264, 9.379, 8.667], [0.05, 10.425, 12.994], [2.872, 6.86, 5.912], [5.365, 10.351, 8.169], [3.196, 9.847, 11.141], [7.734, 9.245, 7.568], [2.944, 9.837, 13.793], [6.051, 6.814, 5.706], [10.26, 3.392, 9.724], [7.751, 3.126, 6.07], [7.918, 10.474, 11.479], [0.86, 5.224, 11.243], [7.764, 4.614, 15.034], [2.047, 7.457, 10.381], [1.903, 3.441, 7.156], [5.811, 6.61, 11.816], [0.908, 4.65, 6.633], [5.591, 6.132, 14.536], [0.411, 5.86, 16.688], [0.64, 10.018, 6.65], [0.274, 8.526, 6.159], [4.538, 0.976, 7.318], [1.079, 2.434, 9.662], [1.712, 7.989, 5.521], [8.105, 9.023, 12.197], [4.857, 2.365, 18.395], [2.194, 5.866, 21.988], [8.272, 2.343, 19.906], [10.167, 2.37, 21.781], [7.077, 7.037, 16.482], [2.194, 9.366, 21.991], [3.26, 2.199, 19.745], [8.93, 8.116, 16.777], [6.646, 9.596, 14.812], [2.596, 5.912, 19.661], [1.651, 0.945, 15.857], [3.66, 9.365, 23.388], [6.324, 0.622, 22.286], [7.44, 2.373, 21.989], [4.912, 5.871, 21.804], [6.324, 7.62, 22.286], [1.339, 5.949, 18.124], [4.955, 0.619, 23.761], [7.534, 1.021, 12.702], [7.77, 4.122, 23.805], [8.545, 9.379, 19.825], [6.924, 4.102, 17.4], [9.532, 6.445, 17.769], [7.437, 9.371, 21.991], [4.178, 0.352, 19.692], [3.66, 2.364, 23.388], [8.917, 2.37, 23.369], [10.209, 7.62, 23.736], [7.769, 0.623, 23.804], [10.165, 5.869, 21.781], [3.659, 5.865, 23.386], [4.912, 9.37, 21.805], [9.773, 9.343, 18.16], [8.529, 3.096, 16.433], [2.512, 7.614, 23.804], [10.042, 1.78, 17.012], [2.512, 4.115, 23.804], [4.955, 7.616, 23.761], [1.08, 0.615, 22.269], [1.769, 5.268, 15.781], [9.96, 5.812, 19.629], [1.08, 4.115, 22.266], [1.93, 2.299, 18.276], [2.512, 0.614, 23.809], [5.903, 0.588, 18.459], [8.917, 5.869, 23.368], [5.345, 7.814, 17.594], [9.041, 4.088, 19.489], [10.21, 4.117, 23.737], [8.809, 7.479, 20.129], [10.208, 0.62, 23.737], [4.955, 4.118, 23.762], [1.139, 4.564, 20.219], [4.913, 2.372, 21.805], [1.643, 0.588, 20.17], [2.033, 9.675, 17.982], [0.575, 0.589, 18.317], [1.461, 7.615, 20.222], [2.195, 2.364, 21.99], [3.748, 5.54, 15.348], [1.079, 7.616, 22.266], [8.916, 9.369, 23.369], [2.815, 9.284, 19.743], [7.439, 5.87, 21.989], [5.793, 6.099, 18.801], [6.453, 3.769, 20.073], [7.77, 7.62, 23.803], [6.324, 4.121, 22.287], [10.165, 9.37, 21.781], [3.868, 7.657, 19.128], [4.309, 4.708, 17.023], [7.572, 1.816, 18.079], [7.066, 9.083, 18.423], [9.775, 8.241, 13.53], [7.38, 1.671, 15.377], [3.971, 7.504, 16.188], [6.918, 0.573, 20.233], [1.43, 3.069, 16.349], [9.571, 2.708, 14.576], [4.872, 9.77, 17.32], [7.978, 7.082, 14.079], [4.683, 4.12, 11.632], [10.19, 4.342, 16.687], [3.235, 6.133, 12.154], [5.574, 4.345, 18.513], [3.781, 4.245, 19.666], [10.285, 0.754, 14.894], [5.854, 2.675, 13.449], [6.205, 0.744, 14.319], [8.002, 3.281, 13.208], [6.32, 8.126, 13.043], [9.38, 9.424, 15.345], [3.173, 9.905, 15.868], [9.543, 0.782, 19.722], [10.423, 7.117, 15.708]]}, "structure_after_r2SCAN": {"cell_angstrom": [10.5, 10.5, 29.0], "elements": "O Si Si Si O O O Si O O O O O O O Si O O Si Si O O Si O O Si O O Si O Si O Si O Si O O O Si O O O O O Si Si O O O Si O O O O Si O O Si O O O O O Si O Si O Si Si Si O O O O Hf O O O Hf Hf O Hf O Hf Hf O O Hf O O O O Hf O O O O Hf Hf O O O Hf O O Hf O O O O Hf O Hf Hf O O Hf Hf Hf O O O O O O O O O Hf O O Hf Hf Hf Hf O O O O Hf O O O O O Lu O O O Lu O O O O O O W O Lu O W Lu Lu O Lu O O", "tags": "00010101100101010011101101110001011110000001000010010101011110101100010112121211111222221212111212222222112122211212121121221211112122121122211111111111111111111111111", "positions_angstrom": [[7.743, 0.365, 5.525], [9.655, 6.299, 8.144], [7.18, 1.645, 6.4], [4.672, 5.815, 11.277], [1.966, 5.513, 5.727], [2.417, 3.434, 9.596], [10.245, 7.582, 7.359], [2.228, 9.101, 10.235], [1.192, 1.644, 11.104], [6.762, 8.245, 5.33], [7.498, 1.3, 7.978], [9.341, 0.683, 10.736], [8.402, 5.485, 7.493], [4.831, 1.11, 15.187], [0.429, 5.288, 8.065], [0.266, 0.37, 11.442], [3.124, 0.401, 6.751], [3.268, 7.054, 7.489], [1.852, 6.579, 11.695], [4.469, 3.229, 12.897], [4.52, 6.142, 9.684], [9.973, 4.476, 5.773], [3.776, 0.23, 12.4], [1.08, 7.335, 12.842], [5.882, 6.712, 7.318], [7.171, 6.142, 14.823], [5.403, 10.421, 12.623], [7.047, 10.247, 10.125], [1.796, 0.036, 7.621], [5.55, 1.588, 6.2], [4.544, 6.226, 8.076], [0.766, 9.51, 10.765], [3.195, 3.532, 8.168], [9.447, 6.19, 9.751], [10.06, 4.847, 10.56], [8.986, 4.491, 11.687], [3.689, 1.872, 12.41], [1.057, 1.199, 8.516], [6.973, 10.341, 8.527], [4.412, 6.795, 5.191], [4.245, 4.676, 7.694], [9.366, 8.758, 5.339], [4.045, 2.17, 8.276], [3.68, 3.951, 14.153], [7.913, 9.271, 5.92], [8.308, 4.665, 6.096], [7.144, 5.593, 5.292], [2.264, 9.379, 8.667], [0.055, 10.478, 12.989], [2.872, 6.86, 5.912], [5.365, 10.351, 8.169], [3.36, 10.003, 10.998], [7.734, 9.245, 7.568], [3.038, 10.022, 13.621], [6.051, 6.814, 5.706], [10.318, 3.423, 9.737], [7.751, 3.126, 6.07], [8.029, 10.529, 11.394], [1.0, 5.305, 11.174], [7.858, 4.666, 14.819], [2.278, 7.519, 10.433], [1.903, 3.441, 7.156], [5.88, 6.751, 11.679], [0.908, 4.65, 6.633], [5.628, 6.108, 14.345], [0.428, 6.021, 16.417], [0.64, 10.018, 6.65], [0.274, 8.526, 6.159], [4.538, 0.976, 7.318], [1.113, 2.434, 9.66], [1.712, 7.989, 5.521], [8.195, 9.08, 12.095], [4.985, 2.627, 18.086], [2.434, 6.054, 21.676], [8.477, 2.484, 19.621], [10.407, 2.559, 21.469], [7.111, 7.088, 16.206], [2.435, 9.555, 21.678], [3.335, 2.442, 19.336], [8.888, 8.258, 16.685], [6.604, 9.672, 14.696], [2.752, 6.116, 19.226], [1.455, 0.832, 15.759], [3.9, 9.553, 23.076], [6.565, 0.81, 21.974], [7.68, 2.562, 21.677], [5.152, 6.06, 21.492], [6.565, 7.808, 21.974], [1.349, 6.228, 17.833], [5.195, 0.807, 23.449], [7.706, 1.089, 12.614], [8.011, 4.31, 23.493], [8.756, 9.573, 19.522], [6.906, 4.32, 17.111], [9.514, 6.523, 17.504], [7.677, 9.56, 21.679], [4.332, 0.619, 19.425], [3.9, 2.553, 23.076], [9.157, 2.559, 23.057], [10.45, 7.809, 23.424], [8.009, 0.811, 23.492], [10.406, 6.058, 21.469], [3.899, 6.054, 23.074], [5.152, 9.559, 21.493], [9.999, 9.501, 17.882], [8.574, 3.296, 16.311], [2.752, 7.803, 23.492], [10.053, 1.984, 16.85], [2.752, 4.304, 23.492], [5.196, 7.805, 23.449], [1.321, 0.804, 21.957], [1.804, 5.411, 15.535], [10.118, 5.97, 19.331], [1.32, 4.304, 21.954], [2.102, 2.484, 17.81], [2.752, 0.803, 23.497], [5.975, 0.84, 18.18], [9.157, 6.058, 23.056], [5.439, 7.89, 17.287], [9.221, 4.224, 19.175], [10.451, 4.305, 23.425], [9.058, 7.683, 19.855], [10.448, 0.808, 23.424], [5.196, 4.307, 23.45], [1.35, 4.742, 19.886], [5.153, 2.56, 21.493], [1.82, 0.786, 19.834], [2.254, 9.803, 17.728], [0.783, 0.754, 17.943], [1.717, 7.805, 19.927], [2.435, 2.552, 21.678], [3.771, 5.795, 15.155], [1.32, 7.805, 21.954], [9.156, 9.558, 23.057], [3.042, 9.478, 19.467], [7.679, 6.059, 21.677], [6.142, 6.371, 18.716], [6.654, 3.983, 19.82], [8.01, 7.808, 23.491], [6.565, 4.309, 21.975], [10.406, 9.558, 21.469], [4.047, 7.807, 18.835], [4.376, 5.444, 17.038], [7.651, 2.056, 17.828], [7.35, 9.137, 18.057], [9.839, 8.232, 13.444], [7.675, 1.707, 15.16], [4.031, 7.81, 15.793], [7.08, 0.725, 19.903], [1.314, 3.171, 15.749], [9.888, 2.881, 14.398], [5.029, 9.862, 17.173], [7.991, 7.083, 13.797], [4.817, 4.22, 11.637], [10.258, 4.493, 16.446], [3.351, 6.159, 12.236], [5.722, 4.667, 18.382], [3.97, 4.46, 19.441], [10.003, 0.786, 14.835], [5.957, 2.725, 13.38], [6.296, 0.853, 14.21], [8.192, 3.304, 13.091], [6.389, 8.261, 12.893], [9.156, 9.422, 15.147], [3.269, 10.012, 15.691], [9.725, 0.956, 19.423], [10.433, 7.27, 15.472]]}, "run_times": ["melt and quench of 2 cells with the learned potential PET-MAD, 64 runs (167 atoms): 3,317 to 6,830 s each on 4 vCPUs (AMD EPYC).", "r²SCAN relaxation, 128 runs (167 atoms): 148 to 882 s each on 16 vCPUs (AMD EPYC, Intel Xeon).", "HSE06 single point, 4 runs (167 atoms): 535 to 853 s each on 16 vCPUs (AMD EPYC, Intel Xeon)."]}